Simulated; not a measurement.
{"formula": "HfMn4B2", "space_group": "Cmmm", "property": "Bader charges", "method": {"name": "r²SCAN, with Bader's analysis of the density", "program": "our DFT code", "known_error": "In our tests on over 100 crystals, our DFT code's and VASP's mean charges of an element differed by 0.01 e in the median, and by about 0.3 e at most, in perchlorates, where our DFT code's match a calculation with all the electrons."}, "notes": ["Sites are numbered by element in the order of the structure's list, and are given only where an element's atoms differ by 0.05 e or more.", "A Bader charge is not an oxidation state: in a salt it's usually smaller, and in an alloy it also counts how the atoms share the space.", "Our own script averages the atoms' charges, and gives any maximum of the density on a bond between two like atoms of a non-metal or metalloid to those atoms.", "Electrons between the atoms, as in an electride, count as an atom's unless the density has a maximum there.", "The values leave out spin–orbit coupling.", "The remaining notes are on the crystal's structure and ground state.", "r²SCAN can give a metal moments that are too large, or that the real one lacks, and can choose the wrong order."], "structure": {"cell": {"a": 3.371, "b": 13.238, "c": 3.582}, "sites": [["Hf", "2a", 0, 0, 0], ["Mn", "4i", 0, 0.3265, 0], ["Mn", "4j", 0, 0.1758, 0.5], ["B", "4j", 0, 0.4328, 0.5]], "relaxed_in": "r²SCAN", "starting_structure": "a calculated one from the Alexandria database"}, "values": {"mean_charges_e": {"Hf": 1.75, "Mn": 0.13, "B": -1.15}, "charges_of_unlike_sites_e": {"Mn1": 0.18, "Mn2": 0.08}, "mean_basin_volumes_Å3": {"Hf": 12.3, "Mn": 11.5, "B": 10.9}}, "ground_state": {"method": "r²SCAN", "program": "our DFT code", "energy_above_hull_meV_per_atom": 108, "magnetic_order": "antiferromagnetic"}, "run_times": {"this_property": ["Our DFT code, r²SCAN single point with Bader charges (14 atoms, 576 k-points, spin-polarised): 33 s on 16 vCPUs (AMD EPYC)."]}}